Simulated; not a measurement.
{"material": "amorphous Sr₀.₆Si₀.₄O₁.₀₂N₀.₂₅ on GaN", "family": "amorphous insulators on GaN and silicon carbide", "design": {"channel": "GaN", "host": "Sr", "guest": "Si", "share": 0.4, "nitrogen": 0.2}, "what": "one periodic stack of amorphous Sr₀.₆Si₀.₄O₁.₀₂N₀.₂₅ and GaN(0001), with two interfaces", "formula": "Ga120Sr30H18N134O58Si20", "method": "Quenched from the melt with the learned potential PET-MAD, and partly relaxed in r²SCAN with the channel's inner planes held. The barriers use this stack's line-up, HSE06 edges for the channel, and dielectric-dependent PBE0 edges for the vibrating glass. The channel is two mirrored halves, whose backs are capped with hydrogen and face each other across a gap.", "check_against_measurements": {"summary": "Barriers for holes were compared with 18 photoemission values from three groups, mostly of simple oxides on GaN. A change of insulator within one group's values was 0.63 eV off, against 1.03 eV for predicting no change, but among the metal oxides alone it was hardly better than predicting no change. Barriers for electrons failed the same check (1.6 eV off, no better than no change), and oxynitrides, the interface's own dipole and the other properties are unchecked.", "properties": {"barrier for holes": {"bar": "missed, with an error in a change of 0.63 eV, where 0.5 was allowed and predicting no change gives 1.03", "least_change_taken_as_resolved": "0.65 eV"}}, "failed": {"barrier for electrons": "an error in a change of 1.63 eV, against a bar of 0.50 and 1.60 for predicting no change"}}, "known_limit": "Against 12 measured cases on GaN and SiC, ten of this method's conduction edges were within about 0.8 eV, as often high as low. MgO's was about 3 eV too low, and that of an oxide of Al and Ti 1.5 eV too high. So a change in the barrier for electrons between insulators was no better than predicting none.", "caveats": ["By our own rule, a cell is partly crystallised if its cations' strongest Bragg peak is over half a perfect crystal's. Glassy ones have 0.15 to 0.4 of it, and some lie between.", "The hybrid's gaps of these glasses can miss those of real films by about 2 eV either way. Silica's is 9.9 eV against a measured 8.9 (Afanas'ev and Stesmans, 2000), and MgO's barriers on GaN are 2.3 eV for holes and 0.1 for electrons, against a measured 1.2 and 2.8 (Supardan and colleagues, 2019)."], "quench_ps": 13.8, "partly_crystallised": false, "strongest_bragg_peak_of_the_cations": 0.2, "barriers_ev": {"electrons": 1.135, "holes": 0.525}, "r2scan_gap_at_one_k_point_ev": 0.443, "largest_force_left_ev_angstrom": 0.347, "structure_from_learned_potential": {"lattice_angstrom": [[9.567, 5.524, 0.0], [-9.567, 5.524, 0.0], [0.0, 0.0, 49.364]], "sites_fractional": [["Ga", 0.997, 0.4976, 0.5693], ["Ga", 0.1658, 0.8285, 0.5679], ["Ga", 0.0023, 0.0115, 0.5714], ["Ga", 0.1695, 0.3337, 0.5726], ["Ga", 0.3348, 0.6684, 0.5603], ["Ga", 0.3391, 0.164, 0.5711], ["Ga", 0.5253, 0.5104, 0.5677], ["Ga", 0.6684, 0.8346, 0.567], ["Ga", 0.5188, 0.0121, 0.5699], ["Ga", 0.6692, 0.3382, 0.5583], ["Ga", 0.8172, 0.6572, 0.5681], ["Ga", 0.8113, 0.1522, 0.5685], ["N", 0.1632, 0.6598, 0.5544], ["N", 0.3392, 0.997, 0.5576], ["N", 0.1747, 0.1709, 0.5573], ["N", 0.3435, 0.5022, 0.5585], ["N", 0.5014, 0.838, 0.5554], ["N", 0.4981, 0.3332, 0.5551], ["N", 0.6695, 0.6771, 0.5519], ["N", 0.8338, 0.001, 0.5552], ["N", 0.666, 0.1724, 0.5514], ["N", 0.8384, 0.5046, 0.5541], ["N", 0.995, 0.832, 0.5593], ["N", 0.9935, 0.3259, 0.5592], ["Ga", 0.1643, 0.666, 0.5144], ["Ga", 0.335, 0.0004, 0.5166], ["Ga", 0.1675, 0.1668, 0.517], ["Ga", 0.3341, 0.4975, 0.5156], ["Ga", 0.5025, 0.8362, 0.5147], ["Ga", 0.4966, 0.3323, 0.5145], ["Ga", 0.6671, 0.6683, 0.5138], ["Ga", 0.8344, 0.0002, 0.5157], ["Ga", 0.6668, 0.1653, 0.513], ["Ga", 0.8364, 0.503, 0.5141], ["Ga", 0.9987, 0.8341, 0.5169], ["Ga", 0.9989, 0.3316, 0.517], ["N", 0.0, 0.5, 0.5028], ["N", 0.1667, 0.8333, 0.5028], ["N", 0.0, 0.0, 0.5028], ["N", 0.1667, 0.3333, 0.5028], ["N", 0.3333, 0.6667, 0.5028], ["N", 0.3333, 0.1667, 0.5028], ["N", 0.5, 0.5, 0.5028], ["N", 0.6667, 0.8333, 0.5028], ["N", 0.5, 0.0, 0.5028], ["N", 0.6667, 0.3333, 0.5028], ["N", 0.8333, 0.6667, 0.5028], ["N", 0.8333, 0.1667, 0.5028], ["Ga", 0.0, 0.5, 0.4632], ["Ga", 0.1667, 0.8333, 0.4632], ["Ga", 0.0, 0.0, 0.4632], ["Ga", 0.1667, 0.3333, 0.4632], ["Ga", 0.3333, 0.6667, 0.4632], ["Ga", 0.3333, 0.1667, 0.4632], ["Ga", 0.5, 0.5, 0.4632], ["Ga", 0.6667, 0.8333, 0.4632], ["Ga", 0.5, 0.0, 0.4632], ["Ga", 0.6667, 0.3333, 0.4632], ["Ga", 0.8333, 0.6667, 0.4632], ["Ga", 0.8333, 0.1667, 0.4632], ["N", 0.1667, 0.6667, 0.4502], ["N", 0.3333, 1.0, 0.4502], ["N", 0.1667, 0.1667, 0.4502], ["N", 0.3333, 0.5, 0.4502], ["N", 0.5, 0.8333, 0.4502], ["N", 0.5, 0.3333, 0.4502], ["N", 0.6667, 0.6667, 0.4502], ["N", 0.8333, 1.0, 0.4502], ["N", 0.6667, 0.1667, 0.4502], ["N", 0.8333, 0.5, 0.4502], ["N", 0.0, 0.8333, 0.4502], ["N", 1.0, 0.3333, 0.4502], ["Ga", 0.1667, 0.6667, 0.4105], ["Ga", 0.3333, 1.0, 0.4105], ["Ga", 0.1667, 0.1667, 0.4105], ["Ga", 0.3333, 0.5, 0.4105], ["Ga", 0.5, 0.8333, 0.4105], ["Ga", 0.5, 0.3333, 0.4105], ["Ga", 0.6667, 0.6667, 0.4105], ["Ga", 0.8333, 1.0, 0.4105], ["Ga", 0.6667, 0.1667, 0.4105], ["Ga", 0.8333, 0.5, 0.4105], ["Ga", 0.0, 0.8333, 0.4105], ["Ga", 1.0, 0.3333, 0.4105], ["N", 0.0, 0.5, 0.3976], ["N", 0.1667, 0.8333, 0.3976], ["N", 0.0, 0.0, 0.3976], ["N", 0.1667, 0.3333, 0.3976], ["N", 0.3333, 0.6667, 0.3976], ["N", 0.3333, 0.1667, 0.3976], ["N", 0.5, 0.5, 0.3976], ["N", 0.6667, 0.8333, 0.3976], ["N", 0.5, 0.0, 0.3976], ["N", 0.6667, 0.3333, 0.3976], ["N", 0.8333, 0.6667, 0.3976], ["N", 0.8333, 0.1667, 0.3976], ["Ga", 0.0, 0.5, 0.3579], ["Ga", 0.1667, 0.8333, 0.3579], ["Ga", 0.0, 0.0, 0.3579], ["Ga", 0.1667, 0.3333, 0.3579], ["Ga", 0.3333, 0.6667, 0.3579], ["Ga", 0.3333, 0.1667, 0.3579], ["Ga", 0.5, 0.5, 0.3579], ["Ga", 0.6667, 0.8333, 0.3579], ["Ga", 0.5, 0.0, 0.3579], ["Ga", 0.6667, 0.3333, 0.3579], ["Ga", 0.8333, 0.6667, 0.3579], ["Ga", 0.8333, 0.1667, 0.3579], ["N", 0.1667, 0.6667, 0.345], ["N", 0.3333, 1.0, 0.345], ["N", 0.1667, 0.1667, 0.345], ["N", 0.3333, 0.5, 0.345], ["N", 0.5, 0.8333, 0.345], ["N", 0.5, 0.3333, 0.345], ["N", 0.6667, 0.6667, 0.345], ["N", 0.8333, 1.0, 0.345], ["N", 0.6667, 0.1667, 0.345], ["N", 0.8333, 0.5, 0.345], ["N", 0.0, 0.8333, 0.345], ["N", 1.0, 0.3333, 0.345], ["H", 0.3333, 1.0, 0.3243], ["H", 0.1667, 0.1667, 0.3243], ["H", 0.3333, 0.5, 0.3243], ["H", 0.5, 0.8333, 0.3243], ["H", 0.6667, 0.6667, 0.3243], ["H", 0.6667, 0.1667, 0.3243], ["H", 0.8333, 0.5, 0.3243], ["H", 0.0, 0.8333, 0.3243], ["H", 1.0, 0.3333, 0.3243], ["Ga", 0.0004, 0.5005, 0.004], ["Ga", 0.1692, 0.8316, 0.9988], ["Ga", 0.0005, 0.9965, 0.0001], ["Ga", 0.1672, 0.3284, 0.0001], ["Ga", 0.3353, 0.6661, 0.0003], ["Ga", 0.3281, 0.1634, 0.9996], ["Ga", 0.5007, 0.4946, 0.9969], ["Ga", 0.6663, 0.8306, 0.9965], ["Ga", 0.4997, 0.9965, 0.0014], ["Ga", 0.6687, 0.3338, 0.0027], ["Ga", 0.8339, 0.662, 0.997], ["Ga", 0.8353, 0.1654, 0.0079], ["N", 0.1694, 0.6675, 0.0136], ["N", 0.3331, 0.9997, 0.0127], ["N", 0.1647, 0.1636, 0.0139], ["N", 0.3334, 0.4973, 0.0116], ["N", 0.503, 0.8312, 0.0131], ["N", 0.497, 0.3275, 0.0127], ["N", 0.6673, 0.6647, 0.0111], ["N", 0.8331, 0.9961, 0.0126], ["N", 0.6663, 0.1633, 0.0137], ["N", 0.8331, 0.4999, 0.0151], ["N", 0.0012, 0.8299, 0.0117], ["N", 0.0032, 0.332, 0.0141], ["Ga", 0.1683, 0.6683, 0.053], ["Ga", 0.3325, 0.0001, 0.0524], ["Ga", 0.1666, 0.1661, 0.0529], ["Ga", 0.3344, 0.5, 0.0518], ["Ga", 0.5012, 0.8326, 0.0524], ["Ga", 0.4987, 0.3331, 0.0523], ["Ga", 0.6669, 0.666, 0.051], ["Ga", 0.8328, 0.9963, 0.0531], ["Ga", 0.6648, 0.1662, 0.0539], ["Ga", 0.833, 0.5013, 0.0535], ["Ga", 0.9998, 0.8316, 0.0518], ["Ga", 0.0025, 0.3347, 0.054], ["N", 0.0, 0.5, 0.0656], ["N", 0.1667, 0.8333, 0.0656], ["N", 0.0, 0.0, 0.0656], ["N", 0.1667, 0.3333, 0.0656], ["N", 0.3333, 0.6667, 0.0656], ["N", 0.3333, 0.1667, 0.0656], ["N", 0.5, 0.5, 0.0656], ["N", 0.6667, 0.8333, 0.0656], ["N", 0.5, 0.0, 0.0656], ["N", 0.6667, 0.3333, 0.0656], ["N", 0.8333, 0.6667, 0.0656], ["N", 0.8333, 0.1667, 0.0656], ["Ga", 0.0, 0.5, 0.1052], ["Ga", 0.1667, 0.8333, 0.1052], ["Ga", 0.0, 0.0, 0.1052], ["Ga", 0.1667, 0.3333, 0.1052], ["Ga", 0.3333, 0.6667, 0.1052], ["Ga", 0.3333, 0.1667, 0.1052], ["Ga", 0.5, 0.5, 0.1052], ["Ga", 0.6667, 0.8333, 0.1052], ["Ga", 0.5, 0.0, 0.1052], ["Ga", 0.6667, 0.3333, 0.1052], ["Ga", 0.8333, 0.6667, 0.1052], ["Ga", 0.8333, 0.1667, 0.1052], ["N", 0.1667, 0.6667, 0.1182], ["N", 0.3333, 1.0, 0.1182], ["N", 0.1667, 0.1667, 0.1182], ["N", 0.3333, 0.5, 0.1182], ["N", 0.5, 0.8333, 0.1182], ["N", 0.5, 0.3333, 0.1182], ["N", 0.6667, 0.6667, 0.1182], ["N", 0.8333, 1.0, 0.1182], ["N", 0.6667, 0.1667, 0.1182], ["N", 0.8333, 0.5, 0.1182], ["N", 0.0, 0.8333, 0.1182], ["N", 1.0, 0.3333, 0.1182], ["Ga", 0.1667, 0.6667, 0.1578], ["Ga", 0.3333, 1.0, 0.1578], ["Ga", 0.1667, 0.1667, 0.1578], ["Ga", 0.3333, 0.5, 0.1578], ["Ga", 0.5, 0.8333, 0.1578], ["Ga", 0.5, 0.3333, 0.1578], ["Ga", 0.6667, 0.6667, 0.1578], ["Ga", 0.8333, 1.0, 0.1578], ["Ga", 0.6667, 0.1667, 0.1578], ["Ga", 0.8333, 0.5, 0.1578], ["Ga", 0.0, 0.8333, 0.1578], ["Ga", 1.0, 0.3333, 0.1578], ["N", 0.0, 0.5, 0.1708], ["N", 0.1667, 0.8333, 0.1708], ["N", 0.0, 0.0, 0.1708], ["N", 0.1667, 0.3333, 0.1708], ["N", 0.3333, 0.6667, 0.1708], ["N", 0.3333, 0.1667, 0.1708], ["N", 0.5, 0.5, 0.1708], ["N", 0.6667, 0.8333, 0.1708], ["N", 0.5, 0.0, 0.1708], ["N", 0.6667, 0.3333, 0.1708], ["N", 0.8333, 0.6667, 0.1708], ["N", 0.8333, 0.1667, 0.1708], ["Ga", 0.0, 0.5, 0.2105], ["Ga", 0.1667, 0.8333, 0.2105], ["Ga", 0.0, 0.0, 0.2105], ["Ga", 0.1667, 0.3333, 0.2105], ["Ga", 0.3333, 0.6667, 0.2105], ["Ga", 0.3333, 0.1667, 0.2105], ["Ga", 0.5, 0.5, 0.2105], ["Ga", 0.6667, 0.8333, 0.2105], ["Ga", 0.5, 0.0, 0.2105], ["Ga", 0.6667, 0.3333, 0.2105], ["Ga", 0.8333, 0.6667, 0.2105], ["Ga", 0.8333, 0.1667, 0.2105], ["N", 0.1667, 0.6667, 0.2234], ["N", 0.3333, 1.0, 0.2234], ["N", 0.1667, 0.1667, 0.2234], ["N", 0.3333, 0.5, 0.2234], ["N", 0.5, 0.8333, 0.2234], ["N", 0.5, 0.3333, 0.2234], ["N", 0.6667, 0.6667, 0.2234], ["N", 0.8333, 1.0, 0.2234], ["N", 0.6667, 0.1667, 0.2234], ["N", 0.8333, 0.5, 0.2234], ["N", 0.0, 0.8333, 0.2234], ["N", 1.0, 0.3333, 0.2234], ["H", 0.3333, 1.0, 0.2441], ["H", 0.1667, 0.1667, 0.2441], ["H", 0.3333, 0.5, 0.2441], ["H", 0.5, 0.8333, 0.2441], ["H", 0.6667, 0.6667, 0.2441], ["H", 0.6667, 0.1667, 0.2441], ["H", 0.8333, 0.5, 0.2441], ["H", 0.0, 0.8333, 0.2441], ["H", 1.0, 0.3333, 0.2441], ["Sr", 0.2198, 0.2005, 0.6349], ["N", 0.0993, 0.8793, 0.6557], ["O", 0.9816, 0.4811, 0.9672], ["O", 0.1526, 0.8441, 0.7606], ["Sr", 0.3829, 0.5849, 0.6289], ["O", 0.5514, 0.942, 0.7346], ["O", 0.0757, 0.6532, 0.9008], ["O", 0.4874, 0.9807, 0.9639], ["O", 0.6174, 0.6043, 0.815], ["O", 0.2047, 0.3797, 0.888], ["Sr", 0.5062, 0.2861, 0.9353], ["Si", 0.0811, 0.6546, 0.6245], ["N", 0.5532, 0.3274, 0.8139], ["N", 0.8575, 0.417, 0.8714], ["Sr", 0.2892, 0.5556, 0.7844], ["O", 0.8079, 0.4202, 0.7847], ["Si", 0.1519, 0.8708, 0.6899], ["N", 0.6662, 0.0724, 0.5999], ["Si", 0.9023, 0.6461, 0.6747], ["O", 0.2081, 0.8394, 0.9609], ["O", 0.9726, 0.5141, 0.6069], ["O", 0.9198, 0.9939, 0.8211], ["O", 0.4968, 0.6855, 0.7473], ["Si", 0.1568, 0.8843, 0.8428], ["O", 0.43, 0.6487, 0.6937], ["Si", 0.1486, 0.1569, 0.9499], ["O", 0.4574, 0.8282, 0.7857], ["O", 0.0223, 0.2995, 0.6759], ["O", 0.1215, 0.7306, 0.8335], ["O", 0.2924, 0.1602, 0.9618], ["Sr", 0.5506, 0.904, 0.6851], ["O", 0.9007, 0.1312, 0.7186], ["Si", 0.3926, 0.5767, 0.7237], ["O", 0.7937, 0.6618, 0.7479], ["Sr", 0.3689, 0.9978, 0.7913], ["Sr", 0.827, 0.1889, 0.7652], ["O", 0.0208, 0.9991, 0.7592], ["O", 0.6167, 0.3238, 0.7107], ["N", 0.3725, 0.4016, 0.8435], ["Si", 0.6596, 0.282, 0.7967], ["O", 0.0339, 0.1364, 0.8659], ["O", 0.4418, 0.4148, 0.6468], ["O", 0.0615, 0.3408, 0.7873], ["Si", 0.3725, 0.4515, 0.8763], ["O", 0.2895, 0.1241, 0.7575], ["O", 0.0257, 0.8951, 0.8592], ["Sr", 0.6759, 0.9476, 0.8203], ["O", 0.7005, 0.3403, 0.966], ["O", 0.4143, 0.4412, 0.7239], ["N", 0.7941, 0.4684, 0.6695], ["Si", 0.8961, 0.2372, 0.6974], ["O", 0.4485, 0.6189, 0.882], ["Si", 0.6444, 0.9399, 0.622], ["O", 0.7789, 0.8939, 0.8656], ["O", 0.2015, 0.0076, 0.8204], ["Sr", 0.2888, 0.7382, 0.8777], ["O", 0.5839, 0.1978, 0.768], ["Sr", 0.8453, 0.7907, 0.789], ["Sr", 0.949, 0.4168, 0.824], ["Si", 0.1489, 0.9775, 0.7476], ["O", 0.4553, 0.383, 0.8934], ["O", 0.3881, 0.8477, 0.9196], ["Sr", 0.1562, 0.1856, 0.8011], ["O", 0.674, 0.5517, 0.5954], ["Sr", 0.1374, 0.4826, 0.9338], ["Sr", 0.2691, 0.1536, 0.8711], ["Sr", 0.9689, 0.6021, 0.7479], ["O", 0.2925, 0.9512, 0.8638], ["O", 0.1447, 0.2947, 0.9626], ["N", 0.9322, 0.2407, 0.9076], ["O", 0.3788, 0.1651, 0.6079], ["Si", 0.3511, 0.8385, 0.9512], ["O", 0.7154, 0.9112, 0.7706], ["Si", 0.4847, 0.4374, 0.8164], ["Sr", 0.1699, 0.2436, 0.7303], ["Sr", 0.6607, 0.9977, 0.9274], ["O", 0.0016, 0.0566, 0.6072], ["O", 0.6591, 0.1823, 0.9011], ["O", 0.1821, 0.3649, 0.6094], ["Sr", 0.6483, 0.6504, 0.9349], ["Sr", 0.4452, 0.0911, 0.7258], ["Si", 0.9074, 0.5538, 0.8947], ["O", 0.8002, 0.7164, 0.6782], ["Si", 0.0626, 0.2192, 0.8963], ["O", 0.4906, 0.858, 0.6362], ["Si", 0.7531, 0.3509, 0.6941], ["N", 0.846, 0.6352, 0.9596], ["O", 0.6786, 0.8458, 0.9598], ["O", 0.3204, 0.907, 0.687], ["Si", 0.9347, 0.9762, 0.8533], ["N", 0.7033, 0.1794, 0.816], ["Sr", 0.032, 0.8329, 0.9288], ["O", 0.1878, 0.623, 0.6413], ["O", 0.7599, 0.9961, 0.6462], ["Si", 0.8431, 0.4818, 0.9544], ["Si", 0.556, 0.8482, 0.7595], ["O", 0.389, 0.4129, 0.7887], ["O", 0.1753, 0.7865, 0.6039], ["Sr", 0.1513, 0.5659, 0.6884], ["Sr", 0.6043, 0.2351, 0.8564], ["O", 0.7387, 0.1953, 0.6837], ["Sr", 0.8669, 0.8478, 0.6337], ["N", 0.133, 0.1412, 0.9158], ["N", 1.0, 0.7238, 0.645], ["N", 0.0302, 0.6991, 0.6991], ["Sr", 0.9369, 0.2491, 0.6284], ["O", 0.0199, 0.0107, 0.9628], ["O", 0.6537, 0.8137, 0.6049], ["N", 0.1489, 0.9895, 0.7125], ["O", 0.2318, 0.521, 0.7327], ["N", 0.8455, 0.438, 0.9218], ["Sr", 0.3375, 0.9527, 0.6348], ["Sr", 0.6739, 0.6428, 0.863], ["Sr", 0.8634, 0.8665, 0.7204], ["Sr", 0.6054, 0.3683, 0.6259], ["O", 0.4967, 0.4692, 0.9608], ["O", 0.3299, 0.6887, 0.9629], ["Sr", 0.5736, 0.5061, 0.6862], ["Si", 0.8252, 0.3055, 0.9], ["O", 0.8347, 0.651, 0.8959], ["Sr", 0.583, 0.4382, 0.7581], ["O", 0.8923, 0.3733, 0.7139]]}, "structure_after_r2scan": {"lattice_angstrom": [[9.567, 5.524, 0.0], [-9.567, 5.524, 0.0], [0.0, 0.0, 49.364]], "sites_fractional": [["Ga", 0.0009, 0.5049, 0.5694], ["Ga", 0.1636, 0.828, 0.5673], ["Ga", 0.0018, 0.013, 0.5709], ["Ga", 0.1738, 0.3412, 0.5723], ["Ga", 0.3387, 0.6756, 0.5736], ["Ga", 0.339, 0.1653, 0.5707], ["Ga", 0.5187, 0.5113, 0.5673], ["Ga", 0.6651, 0.8364, 0.5674], ["Ga", 0.5192, 0.0106, 0.5692], ["Ga", 0.6691, 0.3396, 0.5596], ["Ga", 0.8146, 0.6576, 0.5679], ["Ga", 0.8116, 0.1546, 0.5684], ["N", 0.165, 0.6635, 0.5549], ["N", 0.338, 0.9984, 0.5574], ["N", 0.1744, 0.1723, 0.5572], ["N", 0.3419, 0.5017, 0.5571], ["N", 0.5035, 0.8412, 0.5549], ["N", 0.499, 0.3345, 0.555], ["N", 0.6679, 0.6788, 0.5521], ["N", 0.8336, 0.0031, 0.5552], ["N", 0.6662, 0.1749, 0.5514], ["N", 0.8377, 0.5056, 0.5543], ["N", 0.9926, 0.8337, 0.5583], ["N", 0.9932, 0.3294, 0.5594], ["Ga", 0.1677, 0.666, 0.5161], ["Ga", 0.335, 1.0, 0.5168], ["Ga", 0.1679, 0.1684, 0.5173], ["Ga", 0.334, 0.5007, 0.5174], ["Ga", 0.4995, 0.8332, 0.5162], ["Ga", 0.4966, 0.3331, 0.515], ["Ga", 0.6665, 0.6686, 0.5141], ["Ga", 0.8333, 0.9995, 0.516], ["Ga", 0.6663, 0.1651, 0.5133], ["Ga", 0.837, 0.5032, 0.5146], ["Ga", 0.9986, 0.8341, 0.5171], ["Ga", 0.9993, 0.3325, 0.5175], ["N", 0.0, 0.5, 0.5028], ["N", 0.1667, 0.8333, 0.5028], ["N", 0.0, 0.0, 0.5028], ["N", 0.1667, 0.3333, 0.5028], ["N", 0.3333, 0.6667, 0.5028], ["N", 0.3333, 0.1667, 0.5028], ["N", 0.5, 0.5, 0.5028], ["N", 0.6667, 0.8333, 0.5028], ["N", 0.5, 0.0, 0.5028], ["N", 0.6667, 0.3333, 0.5028], ["N", 0.8333, 0.6667, 0.5028], ["N", 0.8333, 0.1667, 0.5028], ["Ga", 0.0, 0.5, 0.4632], ["Ga", 0.1667, 0.8333, 0.4632], ["Ga", 0.0, 0.0, 0.4632], ["Ga", 0.1667, 0.3333, 0.4632], ["Ga", 0.3333, 0.6667, 0.4632], ["Ga", 0.3333, 0.1667, 0.4632], ["Ga", 0.5, 0.5, 0.4632], ["Ga", 0.6667, 0.8333, 0.4632], ["Ga", 0.5, 0.0, 0.4632], ["Ga", 0.6667, 0.3333, 0.4632], ["Ga", 0.8333, 0.6667, 0.4632], ["Ga", 0.8333, 0.1667, 0.4632], ["N", 0.1667, 0.6667, 0.4502], ["N", 0.3333, 1.0, 0.4502], ["N", 0.1667, 0.1667, 0.4502], ["N", 0.3333, 0.5, 0.4502], ["N", 0.5, 0.8333, 0.4502], ["N", 0.5, 0.3333, 0.4502], ["N", 0.6667, 0.6667, 0.4502], ["N", 0.8333, 1.0, 0.4502], ["N", 0.6667, 0.1667, 0.4502], ["N", 0.8333, 0.5, 0.4502], ["N", 0.0, 0.8333, 0.4502], ["N", 1.0, 0.3333, 0.4502], ["Ga", 0.1667, 0.6667, 0.4105], ["Ga", 0.3333, 1.0, 0.4105], ["Ga", 0.1667, 0.1667, 0.4105], ["Ga", 0.3333, 0.5, 0.4105], ["Ga", 0.5, 0.8333, 0.4105], ["Ga", 0.5, 0.3333, 0.4105], ["Ga", 0.6667, 0.6667, 0.4105], ["Ga", 0.8333, 1.0, 0.4105], ["Ga", 0.6667, 0.1667, 0.4105], ["Ga", 0.8333, 0.5, 0.4105], ["Ga", 0.0, 0.8333, 0.4105], ["Ga", 1.0, 0.3333, 0.4105], ["N", 0.0, 0.5, 0.3976], ["N", 0.1667, 0.8333, 0.3976], ["N", 0.0, 0.0, 0.3976], ["N", 0.1667, 0.3333, 0.3976], ["N", 0.3333, 0.6667, 0.3976], ["N", 0.3333, 0.1667, 0.3976], ["N", 0.5, 0.5, 0.3976], ["N", 0.6667, 0.8333, 0.3976], ["N", 0.5, 0.0, 0.3976], ["N", 0.6667, 0.3333, 0.3976], ["N", 0.8333, 0.6667, 0.3976], ["N", 0.8333, 0.1667, 0.3976], ["Ga", 0.0, 0.5, 0.3579], ["Ga", 0.1667, 0.8333, 0.3579], ["Ga", 0.0, 0.0, 0.3579], ["Ga", 0.1667, 0.3333, 0.3579], ["Ga", 0.3333, 0.6667, 0.3579], ["Ga", 0.3333, 0.1667, 0.3579], ["Ga", 0.5, 0.5, 0.3579], ["Ga", 0.6667, 0.8333, 0.3579], ["Ga", 0.5, 0.0, 0.3579], ["Ga", 0.6667, 0.3333, 0.3579], ["Ga", 0.8333, 0.6667, 0.3579], ["Ga", 0.8333, 0.1667, 0.3579], ["N", 0.1667, 0.6667, 0.345], ["N", 0.3333, 1.0, 0.345], ["N", 0.1667, 0.1667, 0.345], ["N", 0.3333, 0.5, 0.345], ["N", 0.5, 0.8333, 0.345], ["N", 0.5, 0.3333, 0.345], ["N", 0.6667, 0.6667, 0.345], ["N", 0.8333, 1.0, 0.345], ["N", 0.6667, 0.1667, 0.345], ["N", 0.8333, 0.5, 0.345], ["N", 0.0, 0.8333, 0.345], ["N", 1.0, 0.3333, 0.345], ["H", 0.3333, 1.0, 0.3243], ["H", 0.1667, 0.1667, 0.3243], ["H", 0.3333, 0.5, 0.3243], ["H", 0.5, 0.8333, 0.3243], ["H", 0.6667, 0.6667, 0.3243], ["H", 0.6667, 0.1667, 0.3243], ["H", 0.8333, 0.5, 0.3243], ["H", 0.0, 0.8333, 0.3243], ["H", 1.0, 0.3333, 0.3243], ["Ga", 0.9996, 0.4998, 0.0029], ["Ga", 0.1691, 0.8315, 0.9987], ["Ga", 0.0003, 0.9961, 0.0002], ["Ga", 0.167, 0.3281, 0.0001], ["Ga", 0.3354, 0.6664, 0.0001], ["Ga", 0.3276, 0.1632, 0.9997], ["Ga", 0.501, 0.4941, 0.997], ["Ga", 0.6659, 0.8302, 0.9958], ["Ga", 0.4998, 0.9963, 0.0007], ["Ga", 0.6689, 0.3337, 0.003], ["Ga", 0.8341, 0.6615, 0.9965], ["Ga", 0.8351, 0.165, 0.007], ["N", 0.1686, 0.6666, 0.0133], ["N", 0.3335, 0.9994, 0.0126], ["N", 0.1646, 0.1636, 0.0141], ["N", 0.3334, 0.4976, 0.0115], ["N", 0.5029, 0.8314, 0.0128], ["N", 0.497, 0.3268, 0.0129], ["N", 0.6677, 0.665, 0.011], ["N", 0.8326, 0.9958, 0.0125], ["N", 0.666, 0.1622, 0.0137], ["N", 0.834, 0.4998, 0.015], ["N", 0.0015, 0.8297, 0.0117], ["N", 0.0029, 0.3321, 0.0138], ["Ga", 0.1679, 0.668, 0.0526], ["Ga", 0.3327, 0.0001, 0.0522], ["Ga", 0.1666, 0.1662, 0.0529], ["Ga", 0.3344, 0.5002, 0.0517], ["Ga", 0.5012, 0.8327, 0.0521], ["Ga", 0.4985, 0.3329, 0.0523], ["Ga", 0.6671, 0.6662, 0.0508], ["Ga", 0.8326, 0.9964, 0.0528], ["Ga", 0.6648, 0.1659, 0.0537], ["Ga", 0.8334, 0.5016, 0.0534], ["Ga", 0.9998, 0.8314, 0.0516], ["Ga", 0.0023, 0.3348, 0.0537], ["N", 0.0, 0.5, 0.0656], ["N", 0.1667, 0.8333, 0.0656], ["N", 0.0, 0.0, 0.0656], ["N", 0.1667, 0.3333, 0.0656], ["N", 0.3333, 0.6667, 0.0656], ["N", 0.3333, 0.1667, 0.0656], ["N", 0.5, 0.5, 0.0656], ["N", 0.6667, 0.8333, 0.0656], ["N", 0.5, 0.0, 0.0656], ["N", 0.6667, 0.3333, 0.0656], ["N", 0.8333, 0.6667, 0.0656], ["N", 0.8333, 0.1667, 0.0656], ["Ga", 0.0, 0.5, 0.1052], ["Ga", 0.1667, 0.8333, 0.1052], ["Ga", 0.0, 0.0, 0.1052], ["Ga", 0.1667, 0.3333, 0.1052], ["Ga", 0.3333, 0.6667, 0.1052], ["Ga", 0.3333, 0.1667, 0.1052], ["Ga", 0.5, 0.5, 0.1052], ["Ga", 0.6667, 0.8333, 0.1052], ["Ga", 0.5, 0.0, 0.1052], ["Ga", 0.6667, 0.3333, 0.1052], ["Ga", 0.8333, 0.6667, 0.1052], ["Ga", 0.8333, 0.1667, 0.1052], ["N", 0.1667, 0.6667, 0.1182], ["N", 0.3333, 1.0, 0.1182], ["N", 0.1667, 0.1667, 0.1182], ["N", 0.3333, 0.5, 0.1182], ["N", 0.5, 0.8333, 0.1182], ["N", 0.5, 0.3333, 0.1182], ["N", 0.6667, 0.6667, 0.1182], ["N", 0.8333, 1.0, 0.1182], ["N", 0.6667, 0.1667, 0.1182], ["N", 0.8333, 0.5, 0.1182], ["N", 0.0, 0.8333, 0.1182], ["N", 1.0, 0.3333, 0.1182], ["Ga", 0.1667, 0.6667, 0.1578], ["Ga", 0.3333, 1.0, 0.1578], ["Ga", 0.1667, 0.1667, 0.1578], ["Ga", 0.3333, 0.5, 0.1578], ["Ga", 0.5, 0.8333, 0.1578], ["Ga", 0.5, 0.3333, 0.1578], ["Ga", 0.6667, 0.6667, 0.1578], ["Ga", 0.8333, 1.0, 0.1578], ["Ga", 0.6667, 0.1667, 0.1578], ["Ga", 0.8333, 0.5, 0.1578], ["Ga", 0.0, 0.8333, 0.1578], ["Ga", 1.0, 0.3333, 0.1578], ["N", 0.0, 0.5, 0.1708], ["N", 0.1667, 0.8333, 0.1708], ["N", 0.0, 0.0, 0.1708], ["N", 0.1667, 0.3333, 0.1708], ["N", 0.3333, 0.6667, 0.1708], ["N", 0.3333, 0.1667, 0.1708], ["N", 0.5, 0.5, 0.1708], ["N", 0.6667, 0.8333, 0.1708], ["N", 0.5, 0.0, 0.1708], ["N", 0.6667, 0.3333, 0.1708], ["N", 0.8333, 0.6667, 0.1708], ["N", 0.8333, 0.1667, 0.1708], ["Ga", 0.0, 0.5, 0.2105], ["Ga", 0.1667, 0.8333, 0.2105], ["Ga", 0.0, 0.0, 0.2105], ["Ga", 0.1667, 0.3333, 0.2105], ["Ga", 0.3333, 0.6667, 0.2105], ["Ga", 0.3333, 0.1667, 0.2105], ["Ga", 0.5, 0.5, 0.2105], ["Ga", 0.6667, 0.8333, 0.2105], ["Ga", 0.5, 0.0, 0.2105], ["Ga", 0.6667, 0.3333, 0.2105], ["Ga", 0.8333, 0.6667, 0.2105], ["Ga", 0.8333, 0.1667, 0.2105], ["N", 0.1667, 0.6667, 0.2234], ["N", 0.3333, 1.0, 0.2234], ["N", 0.1667, 0.1667, 0.2234], ["N", 0.3333, 0.5, 0.2234], ["N", 0.5, 0.8333, 0.2234], ["N", 0.5, 0.3333, 0.2234], ["N", 0.6667, 0.6667, 0.2234], ["N", 0.8333, 1.0, 0.2234], ["N", 0.6667, 0.1667, 0.2234], ["N", 0.8333, 0.5, 0.2234], ["N", 0.0, 0.8333, 0.2234], ["N", 1.0, 0.3333, 0.2234], ["H", 0.3333, 1.0, 0.2441], ["H", 0.1667, 0.1667, 0.2441], ["H", 0.3333, 0.5, 0.2441], ["H", 0.5, 0.8333, 0.2441], ["H", 0.6667, 0.6667, 0.2441], ["H", 0.6667, 0.1667, 0.2441], ["H", 0.8333, 0.5, 0.2441], ["H", 0.0, 0.8333, 0.2441], ["H", 1.0, 0.3333, 0.2441], ["Sr", 0.218, 0.2008, 0.6341], ["N", 0.0924, 0.8876, 0.6564], ["O", 0.9794, 0.4783, 0.9661], ["O", 0.1392, 0.8636, 0.7617], ["Sr", 0.3715, 0.5933, 0.6309], ["O", 0.5359, 0.9586, 0.7356], ["O", 0.0714, 0.6452, 0.9042], ["O", 0.4882, 0.9819, 0.9631], ["O", 0.6109, 0.6442, 0.8161], ["O", 0.2163, 0.3816, 0.8898], ["Sr", 0.5066, 0.2765, 0.9362], ["Si", 0.0707, 0.6642, 0.6247], ["N", 0.5755, 0.3792, 0.8126], ["N", 0.867, 0.4261, 0.8714], ["Sr", 0.2772, 0.572, 0.7831], ["O", 0.808, 0.4213, 0.7826], ["Si", 0.144, 0.8844, 0.6906], ["N", 0.6701, 0.0838, 0.6], ["Si", 0.893, 0.6585, 0.6757], ["O", 0.2088, 0.8408, 0.961], ["O", 0.968, 0.5192, 0.6076], ["O", 0.9073, 0.0325, 0.82], ["O", 0.4865, 0.7033, 0.7478], ["Si", 0.1278, 0.8854, 0.8441], ["O", 0.424, 0.6638, 0.6939], ["Si", 0.1471, 0.156, 0.9502], ["O", 0.439, 0.8408, 0.7862], ["O", 0.0136, 0.318, 0.6764], ["O", 0.1221, 0.7477, 0.8319], ["O", 0.2907, 0.1588, 0.9621], ["Sr", 0.548, 0.9204, 0.6859], ["O", 0.8875, 0.1399, 0.7177], ["Si", 0.3842, 0.5936, 0.7239], ["O", 0.7809, 0.6769, 0.749], ["Sr", 0.35, 0.0056, 0.7917], ["Sr", 0.8178, 0.1998, 0.764], ["O", 0.0075, 0.0165, 0.7588], ["O", 0.6086, 0.3389, 0.7124], ["N", 0.3984, 0.4283, 0.8472], ["Si", 0.6544, 0.3004, 0.7966], ["O", 0.0393, 0.1402, 0.8663], ["O", 0.4362, 0.4131, 0.6478], ["O", 0.0575, 0.3483, 0.7858], ["Si", 0.39, 0.4593, 0.8805], ["O", 0.2756, 0.1424, 0.759], ["O", 0.9705, 0.8745, 0.8504], ["Sr", 0.6551, 0.966, 0.8214], ["O", 0.7005, 0.3378, 0.9666], ["O", 0.4028, 0.4564, 0.7249], ["N", 0.7867, 0.4816, 0.671], ["Si", 0.8847, 0.2497, 0.6971], ["O", 0.4705, 0.6217, 0.8903], ["Si", 0.6503, 0.9545, 0.6226], ["O", 0.768, 0.9246, 0.8654], ["O", 0.2069, 0.0303, 0.8261], ["Sr", 0.2697, 0.7425, 0.8773], ["O", 0.5642, 0.2096, 0.7696], ["Sr", 0.828, 0.8153, 0.7887], ["Sr", 0.9398, 0.4114, 0.8227], ["Si", 0.1376, 0.9966, 0.748], ["O", 0.4605, 0.3746, 0.896], ["O", 0.3821, 0.8486, 0.9189], ["Sr", 0.1539, 0.2016, 0.8007], ["O", 0.6711, 0.55, 0.595], ["Sr", 0.1426, 0.486, 0.9334], ["Sr", 0.2729, 0.1619, 0.8722], ["Sr", 0.9578, 0.6181, 0.749], ["O", 0.2194, 0.9268, 0.8723], ["O", 0.1439, 0.2942, 0.9628], ["N", 0.9378, 0.2489, 0.9073], ["O", 0.3796, 0.1678, 0.6075], ["Si", 0.3508, 0.8397, 0.9507], ["O", 0.6988, 0.9313, 0.7721], ["Si", 0.4915, 0.4722, 0.8176], ["Sr", 0.1551, 0.262, 0.73], ["Sr", 0.6585, 0.992, 0.9241], ["O", 0.0036, 0.0592, 0.6066], ["O", 0.6614, 0.1793, 0.8972], ["O", 0.1789, 0.3656, 0.6096], ["Sr", 0.6405, 0.6436, 0.9338], ["Sr", 0.432, 0.1061, 0.7262], ["Si", 0.9052, 0.5544, 0.8955], ["O", 0.7897, 0.7273, 0.6786], ["Si", 0.0667, 0.2232, 0.897], ["O", 0.4993, 0.8749, 0.6381], ["Si", 0.7429, 0.3638, 0.6954], ["N", 0.8454, 0.6338, 0.9592], ["O", 0.6752, 0.8443, 0.9592], ["O", 0.3113, 0.9185, 0.6881], ["Si", 0.9198, 0.9953, 0.8511], ["N", 0.6891, 0.1992, 0.8179], ["Sr", 0.0372, 0.8376, 0.9277], ["O", 0.1852, 0.6459, 0.6419], ["O", 0.7681, 0.0146, 0.6467], ["Si", 0.8394, 0.4792, 0.9538], ["Si", 0.5408, 0.8648, 0.7602], ["O", 0.3818, 0.4367, 0.7919], ["O", 0.1502, 0.7977, 0.6041], ["Sr", 0.1414, 0.5836, 0.6885], ["Sr", 0.614, 0.2919, 0.8575], ["O", 0.726, 0.2083, 0.6842], ["Sr", 0.8658, 0.8585, 0.6335], ["N", 0.1292, 0.1385, 0.9163], ["N", 0.9923, 0.7321, 0.6465], ["N", 0.0188, 0.7152, 0.7008], ["Sr", 0.939, 0.263, 0.6277], ["O", 0.019, 0.01, 0.9632], ["O", 0.6626, 0.8299, 0.6057], ["N", 0.1433, 0.0063, 0.7129], ["O", 0.2227, 0.5391, 0.7326], ["N", 0.8267, 0.4309, 0.9211], ["Sr", 0.3298, 0.9479, 0.6342], ["Sr", 0.69, 0.6776, 0.8625], ["Sr", 0.858, 0.8771, 0.719], ["Sr", 0.604, 0.3721, 0.6267], ["O", 0.4965, 0.4641, 0.9612], ["O", 0.3311, 0.6906, 0.9627], ["Sr", 0.5631, 0.5172, 0.6866], ["Si", 0.8258, 0.3063, 0.8987], ["O", 0.8395, 0.6578, 0.8953], ["Sr", 0.5689, 0.4514, 0.7587], ["O", 0.8812, 0.3828, 0.7148]]}, "definitions": "The barrier for holes is the channel's valence edge less the insulator's, and that for electrons is the insulator's conduction edge less the channel's. By our own rule, the glass's valence edge passes over one filled level for every 20 anions, which in oxides usually puts it 0.2 to 0.7 eV under the highest, and with nitrogen can put it further. Its conduction edge passes over up to as many empty levels that are spread over fewer than ten atoms.", "run_times": ["r²SCAN and HSE06 on the channel's crystal (4 atoms): 11 s on 16 vCPUs (Intel Xeon).", "melt, quench and vibrations of the glass with PET-MAD, 6 runs (109 atoms): 2,587 to 2,991 s each on 4 vCPUs (AMD EPYC).", "r²SCAN relaxation of the glass in the DFT code, 6 runs (109 atoms): 108 to 742 s each on 16 vCPUs (AMD EPYC, Intel Xeon).", "levels of the glass in the DFT code, once with HSE06 and twice with dielectric-dependent PBE0, 6 runs (109 atoms): 178 to 311 s each on 16 vCPUs (AMD EPYC).", "melt and quench of the insulator on the channel with PET-MAD, 10 runs (290 atoms): 871 to 2,170 s each on 16 vCPUs (AMD EPYC, Intel Xeon).", "r²SCAN relaxation of the stack in the DFT code, 10 runs (380 atoms): 400 to 1,351 s each on 16 vCPUs (AMD EPYC, Intel Xeon)."]}